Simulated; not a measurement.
{"formula": "HoPd2Ge2", "space_group": "I4/mmm", "property": "surface energy and work function", "of": {"face": "(1 0 3)", "termination": "Pd, with Ge at 0.28 Å beneath it as cut"}, "method": {"name": "r²SCAN on a slab", "program": "our DFT code", "known_error": "In our r²SCAN tests, work functions were 0.2 eV too low on average and up to 0.7 (37 faces of 16 crystals), and five elements' mean surface energies within 21% of measurement; compounds' are untested."}, "notes": ["The surface stress is rough: in our test on one face of a metal, it went from 0.8 to 1.9 N/m with the mesh and the thickness.", "The slab is bare and stoichiometric. A learned potential (PET-OMat) chose its cut and starting positions, from which r²SCAN relaxed it. A reconstruction may have been missed, and no other thickness was tried.", "The remaining notes are on the crystal's structure and ground state.", "Ho is calculated as trivalent, with its 4f electrons held in the core, so their moment and levels are left out. Its PAW file is pslibrary's, regenerated with an added f projector that was set by agreement with VASP."], "structure": {"cell": {"a": 4.211, "c": 10.146}, "sites": [["Ho", "2a", 0, 0, 0], ["Pd", "4d", 0, 0.5, 0.25], ["Ge", "4e", 0, 0, 0.3816]], "relaxed_in": "r²SCAN", "starting_structure": "a measured one from the Crystallography Open Database", "slab": {"atoms": 30, "thickness_A": 15.8, "surface_cell": {"a": 4.21, "b": 8.37, "gamma": 104.6}}}, "values": {"surface_energy_J_per_m2": 1.03, "work_function_eV": 4.25, "tensile_surface_stress_averaged_over_directions_N_per_m": 1.6, "outer_atoms_move_out_from_slab_middle_A": {"Pd": -0.43}}, "ground_state": {"method": "r²SCAN", "program": "our DFT code", "energy_above_hull_meV_per_atom": 0, "magnetic_order_without_4f_moments": "none"}, "notes_on_the_results": {"notes": ["The cut breaks 17.6 Ho–Pd (3.30 Å), 11.7 Ho–Ge (3.21 Å), 5.9 Pd–Ge (2.49 Å), 5.9 Pd–Pd (2.98 Å) and 2.9 Ge–Ge (2.40 Å) bonds per nm², for the two new faces together."]}, "run_times": {"this_property": ["The learned potential PET-OMat, first guess at the structure, which DFT may not use (5 atoms): 9 s on 4 vCPUs (AMD EPYC).", "The learned potential PET-OMat, screening and relaxations of candidate slabs, 3 runs (at most 112 atoms): from 28 s (1 face) to 2.0 min (12 faces) on 16 vCPUs (AMD EPYC), summing to 3.2 min.", "Our DFT code, r²SCAN relaxation in a fixed cell, 4 runs (cell with vacuum): from 37 s (15 atoms, 81 k-points, 4 steps) to 5.9 min (40 atoms, 36 k-points, 7 steps) on 16 vCPUs (AMD EPYC), summing to 15 min.", "Our DFT code, r²SCAN single point, 4 runs: from 18 s (10 atoms, 1,105 k-points) to 3.5 min (40 atoms, 65 k-points, cell with vacuum) on 16 vCPUs, summing to 7.9 min.", "Our DFT code, r²SCAN single point, 4 runs: from 28 s (5 atoms, 13×13×13 k-mesh) to 2.7 min (5 atoms, 2,275 k-points) on 4 vCPUs (Intel Xeon), summing to 6.9 min.", "Together these used 7.3 vCPU-hours.", "These runs were for 4 cuts of its faces together."]}}